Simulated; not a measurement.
{"formula": "MgHg2S3", "space_group": "Imm2", "property": "point defect", "of": {"defect": "Hg on S's site", "site": ["S", "4d", 0, 0.161, 0.2455]}, "method": {"name": "DD-RSH-CAM supercell at one k-point, with the atoms held where r²SCAN+rVV10 left them after a search in PBEsol, and corrected for its size", "program": "VASP 6.6.1, with our DFT code for the band gap and the permittivities, and pydefect 0.10.1 for the correction"}, "notes": ["Charges from +2 to −4 were calculated, in a supercell of 48 atoms whose images lie 10.1 Å apart. There, at one mean-value k-point, away from Γ, VASP relaxed 24 defect structures with PBEsol, and then, with r²SCAN+rVV10, the best at each charge that the defect held. A relaxation stops, often at its first step in the second functional, once it is predicted to gain under 4 meV more in the first or 8 meV in the second, and that gain is counted. One that runs out of steps may have up to 50 meV left. The size correction (after Kumagai and Oba) uses a static permittivity of 13.0 to 15.6 by axis. Of two sites it is on the one that is lowest at a charge of −4, by 0.58 eV in PBEsol. Its other charges were started only there, and on another site its levels may differ.", "Only the nearest neighbours are listed, so longer bonds may be left out.", "A shallow level's depth isn't the hybrid's own, since the model takes its mass and permittivity from the study in r²SCAN.", "The remaining notes are on the crystal's structure and ground state.", "Without spin–orbit coupling, a narrow gap in r²SCAN+rVV10 of a compound of Sb, Te, Hg or Tl can be too wide as well as too narrow."], "caution": "Some of these results are doubtful; see the notes after them.", "structure": {"cell": {"a": 4.125, "b": 12.313, "c": 5.781}, "sites": [["Mg", "2a", 0, 0, 0], ["Hg", "4d", 0, 0.3348, 0.0057], ["S", "2b", 0, 0.5, 0.2739], ["S", "4d", 0, 0.161, 0.2455]], "relaxed_in": "r²SCAN+rVV10", "starting_structure": "a calculated one from the Alexandria database"}, "values": {"host_band_gap_eV": 1.96, "stable_charges": [2, 1, 0], "transition_levels": [{"charges": "+2/+1", "above_valence_band_eV": 1.91, "below_conduction_band_eV": 0.04, "kind": "shallow donor"}, {"charges": "+1/0", "above_valence_band_eV": 1.95, "below_conduction_band_eV": 0.01, "kind": "shallow donor"}]}, "ground_state": {"method": "r²SCAN+rVV10", "program": "our DFT code", "energy_above_hull_meV_per_atom": 54, "magnetic_order": "none"}, "notes_on_the_results": {"notes": ["From another starting structure this defect rearranged the whole cell, so a lower form exists, its energies are upper limits, and its levels may be wrong.", "VASP then ran DD-RSH-CAM on five of the defect's structures and on the perfect cell, with the atoms held. Those are the states that were stable in r²SCAN or might become so, and the hybrid hasn't tested any other charge. The valence-band top is the perfect cell's highest level, moved by r²SCAN's step from its k-point to the true top, and the gap of 2.0 eV is DD-RSH-CAM's by our DFT code. These values leave out spin–orbit coupling, which narrows the ground state's gap by 0.02 eV. DD-RSH-CAM's share of exact exchange falls from 100% at short range to 15% at long range, which is the inverse of the crystal's electronic permittivity, and is half way between at 0.4 Å.", "As the Fermi level rises through the gap, the defect's charge goes from +2 to +1, then 0. (+2/+1) is shallow: no deeper state of its electron was found, and a hydrogen-like model with a calculated band mass of 0.15 free-electron masses binds it by roughly 0.041 eV. (+1/0) is shallow: no deeper state of its electron was found, and a hydrogen-like model with a calculated band mass of 0.15 free-electron masses binds it by roughly 0.01 eV. No negative state was found to be stable in the gap (though the crossing (+2/−1) lies only 0.20 eV inside the conduction band).", "Counting from the valence-band top, the study from r²SCAN+rVV10's energies, in HSE06's gap of 1.5 eV, has (+2/0) at 1.39 eV. That puts (+2/0) 0.15 eV below HSE06's conduction-band bottom.", "At a charge of +2, it has 1 Mg at 3.03 Å and 3 Hg at 3.04 to 3.09 Å, where S had 1 Mg at 2.44 Å and 3 Hg at 2.55 Å.", "Another form of this crystal is 1 meV per atom lower, so this one may be unstable to a distortion that this supercell can't hold.", "The remark that a lower form exists rests on a run at a charge of +4, beyond the charges that were calculated here. So a further charge may be stable, but that doesn't show a lower form at any of these."], "on_the_method": {"known_error": "This sort of defect wasn't checked systematically, but donors' levels deeper than 0.1 eV were 0.4 eV from measured ones on average, and anion vacancies' 0.2 eV."}}, "run_times": {"this_property": ["Our DFT code, r²SCAN DFPT permittivity and Born charges with their ground state (6 atoms, 144 k-points, 972-point k-mesh for the density and further k-points of its own for the field's response): 2.5 min on 4 vCPUs (Intel Xeon 6975P-C).", "Our DFT code, RPA@r²SCAN dielectric matrix at one q-point with its ground state (6 atoms, 9 k-points, 1,318 empty bands, 150 eV screening cutoff): 16 s on 16 vCPUs (AMD EPYC).", "Our DFT code, DD-RSH-CAM single point (6 atoms, 135 k-points): 29 s on 16 vCPUs (AMD EPYC).", "Our DFT code, r²SCAN single point, 2 runs (6 atoms): 4 s (64 k-points) and 12 s (243 k-points) on 4 vCPUs (Intel Xeon 6975P-C).", "Our DFT code, r²SCAN single point with band energies (6 atoms, 144 k-points, bands at 162 k-points): 7 s on 16 vCPUs (AMD EPYC).", "Our DFT code, r²SCAN single point with band energies (6 atoms, 144 k-points, bands at 4 k-points): 7 s on 4 vCPUs (Intel Xeon Platinum 8488C).", "Our DFT code, HSE06 single point (6 atoms, 135 k-points): 48 s on 16 vCPUs (AMD EPYC).", "Our DFT code, r²SCAN single point with band energies (6 atoms, 135 k-points, bands at 4 k-points): 10 s on 4 vCPUs (AMD EPYC).", "Our DFT code, r²SCAN DFPT Γ-point phonons, permittivity and Born charges with their ground state (6 atoms, 144 k-points, 972-point k-mesh for the density and further k-points of its own for the field's response): 58 s on 16 vCPUs (AMD EPYC).", "pydefect, finite-size charge corrections, 35 runs: 2 to 6 s each on 4 vCPUs (AMD EPYC), summing to 1.7 min.", "Its runs, timed or not, include those on the perfect crystal, and the semilocal search for the defect's structures."]}}